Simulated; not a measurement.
{"formula": "CoVS3", "space_group": "P2_1/m", "property": "dielectric response", "method": {"name": "r²SCAN+rVV10 finite displacements for the vibrations and the Born charges, by forces and Berry phases, and HSE06 perturbation theory for the electronic permittivity, at 0 K, in its magnetic order and averaged over that order's domains", "program": "dft", "known_error": "In our tests of this method on magnetic insulators in which HSE06 gave a value, most of them with a U, the electronic permittivity was typically 5% from the measured one (12 crystals, whose mean errors reached 10%), and the static one typically 7% (15, many measured at room temperature, whose mean errors reached 21%)."}, "notes": ["Perturbation theory here doesn't take r²SCAN with spin, so the electronic permittivity is HSE06's, on the same structure.", "The indices and the reflectance, at normal incidence, hold well below the gap and above the vibrations, and the polarisability is by Clausius and Mossotti's relation. A single permittivity is a mean over directions, and the single index and the reflectance follow from the mean electronic permittivity. The principal indices are listed lowest first, and the birefringence is their spread.", "Tensors have x along a and y in the plane of a and b, and a Born tensor is that of the atom at its site's listed position, with a row for each direction of the field. An element's sites are numbered in the structure's order.", "The listed frequencies are harmonic, at Γ and transverse, with each degenerate set given once. Stability away from Γ wasn't calculated.", "The remaining notes are on the crystal's structure and ground state.", "Without a U, the gap in r²SCAN+rVV10 of a compound with moments on an open d shell can be several times too narrow.", "r²SCAN+rVV10 can choose the wrong magnetic order, or give one to a crystal that really has none."], "caution": "Some of these results are doubtful; see the notes after them.", "values": {"static_permittivity": 16.2, "electronic_permittivity": 13.3, "ionic_permittivity": 2.83, "refractive_index": 3.65, "principal_refractive_indices": [3.325, 3.737, 3.872], "birefringence": 0.547, "reflectance_below_the_gap": 0.325, "electronic_polarisability_Å3_per_formula_unit": 14.8, "static_permittivity_tensor": [[13.0, 0, -3.5], [0, 16.2, 0], [-3.5, 0, 19.3]], "electronic_permittivity_tensor": [[11.8, 0, -1.3], [0, 15.0, 0], [-1.3, 0, 13.2]], "born_charges_e": [{"site": "Co", "mean": -0.15, "tensor": [[1.1, 0, 0.98], [0, -0.07, 0], [-0.62, 0, -1.5]]}, {"site": "V", "mean": 2.05, "tensor": [[0.49, 0, -1.16], [0, 1.64, 0], [-0.16, 0, 4.03]]}, {"site": "S1", "mean": -1.68, "tensor": [[-0.63, 0, 0.51], [0, -1.77, 0], [0.08, 0, -2.64]]}, {"site": "S2", "mean": -0.34, "tensor": [[-0.42, 0, -0.17], [0, -0.36, 0], [0.14, 0, -0.26]]}, {"site": "S3", "mean": 0.12, "tensor": [[-0.55, 0, -0.16], [0, 0.56, 0], [0.57, 0, 0.37]]}], "infrared_active_frequencies_cm-1": [125, 128, 163, 260, 265, 295, 302, 316, 346, 375, 393, 413], "permittivity_that_each_adds": [0.01, 0.14, 0.93, 0.44, 0.08, 0.34, 0.32, 0.45, 0.05, 0.0, 0.01, 0.06], "other_optical_frequencies_cm-1": [140, 153, 179, 188, 193, 253, 277, 288, 294, 308, 329, 351, 373, 386, 395], "highest_polar_longitudinal_frequency_cm-1": 418}, "structure": {"cell": {"a": 5.928, "b": 3.308, "c": 8.792, "beta": 116.33}, "sites": [["Co", "2e", 0.2454, 0.25, 0.5101], ["V", "2e", 0.0187, 0.25, 0.156], ["S", "2e", 0.2613, 0.25, 1.0054], ["S", "2e", 0.6824, 0.25, 0.6482], ["S", "2e", 0.829, 0.25, 0.3513]], "relaxed_in": "r²SCAN+rVV10", "starting_structure": "a calculated one from the Alexandria database"}, "ground_state": {"method": "r²SCAN+rVV10", "program": "dft", "energy_above_hull_meV_per_atom": 37, "magnetic_order": "antiferromagnetic"}, "notes_on_the_results": {"notes": ["Of the 2.83 that the ions add to the mean permittivity, 0.93 comes from the vibration at 163 cm⁻¹ (kinetic energy 46% V, 32% Co and 22% S), 0.45 from that at 316 cm⁻¹ (74% S and 22% Co) and 0.44 from that at 260 cm⁻¹ (78% S and 13% V). The lowest vibration that adds 0.1 or more is at 128 cm⁻¹ (42% S, 29% V and 29% Co), and adds 0.14. The polar vibrations' mean frequency, weighted by what each adds and taken over inverse squares, is 210 cm⁻¹.", "The lowest optical vibration's kinetic energy is 35% S, 35% V and 31% Co, and the highest one's 54% S and 44% V.", "Where the gap without exact exchange is narrow or closed, as it is here, HSE06's electronic permittivity can be far off.", "Whether it has a gap depends on its magnetic state, since it is a metal in at least one other that was tried.", "The structure's symmetry forbids piezoelectricity.", "For comparison, the crystal was relaxed again and calculated wholly in PBEsol, with a U of 3.32 eV on Co and 2.4 eV on V, without dispersion forces. Its volume there is 0.1% larger. Its gap on the k-mesh is then 0.49 eV. That gives a mean electronic permittivity of 21.20 and a static one of 24.0, with the lowest vibration at 119 cm⁻¹. That relaxation, and any run in PBEsol with phonons or Berry phases, count in this record's times, but not in its values.", "The remaining notes are on the crystal's structure and ground state.", "The crystal's relaxation moved far from the starting structure.", "The crystal's strongest bonds, judged by their lengths, formed layers before its relaxation, and now form a three-dimensional network."]}, "run_times": {"this_property": ["r²SCAN+rVV10 finite-difference Γ-point phonons with their ground state (10 atoms, 270 k-points, spin-polarised): 11 min on 16 vCPUs (Intel Xeon).", "r²SCAN+rVV10 single point with Berry-phase polarisation, 41 runs (10 atoms, 385 k-points, spin-polarised): 18 to 66 s each on 16 vCPUs (Intel Xeon), summing to 23 min.", "HSE06 single point (10 atoms, 60 k-points, spin-polarised): 72 s on 16 vCPUs (Intel Xeon).", "HSE06 DFPT permittivity and Born charges with their ground state (10 atoms, 60 k-points, 480-point k-mesh for the field's response in a reduced basis, 720-point k-mesh for the sum of the electric susceptibility, 16-point k-mesh for the exact exchange in that response, spin-polarised): 95 min on 32 vCPUs (Intel Xeon).", "PBEsol+U single point, 8 runs (10 atoms, spin-polarised): from 8 s (36 k-points, light settings) to 98 s (288 k-points) on 4 vCPUs (Intel Xeon), summing to 4.6 min.", "PBEsol+U search for the lowest filling of the orbitals, 2 runs (10 atoms, 18 k-points, spin-polarised, light settings): 16 to 22 s each on 4 vCPUs (Intel Xeon).", "PBEsol+U relaxation (10 atoms, 120 k-points, spin-polarised, 6 steps): 15 s on 16 vCPUs (Intel Xeon).", "PBEsol+U single point with band energies, 3 runs (10 atoms, 270 k-points, spin-polarised): from 19 s (bands at 27 k-points) to 51 s (bands at 236 k-points) on 16 vCPUs (Intel Xeon), summing to 90 s.", "PBEsol+U single point with band energies (10 atoms, 270 k-points, bands at 15 k-points, spin-polarised): 73 s on 4 vCPUs (Intel Xeon).", "PBEsol+U DFPT Γ-point phonons, permittivity and Born charges with their ground state (10 atoms, 270 k-points, further k-points of its own for the field's response, spin-polarised): 6.3 min on 16 vCPUs (Intel Xeon).", "Together these used 62 vCPU-hours."]}}